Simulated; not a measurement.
{"formula": "CaSnSiO5", "space_group": "C2/c", "property": "the electronic and static permittivities, Born charges and optical vibrations at Γ", "method": {"name": "the dielectric response, starting from the crystal as relaxed in r²SCAN+D4", "program": "our DFT code", "run_in": "r²SCAN+D4", "as_run": ["Our DFT code calculated the response to a field by perturbation theory in r²SCAN, and the vibrations at Γ from displacements in r²SCAN+D4, for the relaxed crystal."], "by_quantity": ["birefringence: r²SCAN, of the electrons alone, at long wavelengths; in size", "electronic permittivity: r²SCAN", "refractive index: r²SCAN, of the electrons alone, at long wavelengths"], "in_general": "Perturbation theory gives the electronic permittivity and, except in most magnets, the Born charges. Where it can't take the ground state's functional, another stands in. Harmonic vibrations give the ions' part. Against measurements, r²SCAN's electronic permittivity was typically 5% off (HSE06's 2%), at worst 31% high or 66% low, and the top frequency 3%. Across 120 crystals, r²SCAN's static permittivity was typically 4% off below 20, and 21% above. Our DFT code gives the electrons' response and force constants. A repeat uses VASP. Our own scripts take slopes where runs give only forces or Berry phases, impose symmetry and sum rules, find the modes, and apply Gonze and Lee's formulas."}, "notes": ["Our DFT code calculated the response to a field by perturbation theory in r²SCAN, and the vibrations at Γ from displacements in r²SCAN+D4, for the relaxed crystal."], "caution": "Some of these results are doubtful; see the notes after them.", "structure": {"cell": {"a": 6.669, "b": 8.888, "c": 7.147, "beta": 113.38}, "sites": [["Ca", "4e", 0, 0.3375, 0.25], ["Sn", "4a", 0, 0, 0], ["Si", "4e", 0, 0.6814, 0.25], ["O", "4e", 0, 0.0882, 0.25], ["O", "8f", 0.1105, 0.2129, 0.6285], ["O", "8f", 0.1747, 0.4331, 0.9136]], "relaxed_in": "r²SCAN+D4", "starting_structure": "a measured one from the Crystallography Open Database"}, "values": {"electronic_permittivity": "3.21 (in r²SCAN)", "static_permittivity": 18.9, "refractive_index": "1.792 (in r²SCAN)", "birefringence": "0.048 (in r²SCAN)", "lowest_optical_vibration_at_Γ_in_cm⁻¹": 19, "highest_vibration_at_Γ_without_the_longitudinal_shift_in_cm⁻¹": 964, "highest_vibration_at_Γ_with_the_longitudinal_shift_in_cm⁻¹": 1009}, "notes_on_the_results": {"notes": ["Electronic permittivity ε∞, with the ions held: 3.30 along b, and from 3.13 to 3.20 in the plane of a and c, with a mean of 3.21. Well below the gap and above the vibrations, the mean gives a refractive index of 1.792, and the birefringence is 0.048.", "Born charges in e, as means over directions: Ca +2.47 (principal values +2.14, +2.47 and +2.79), Sn +4.11, Si +3.23 (principal values +2.97, +3.16 and +3.55), O1 −1.95 (principal values −2.54, −1.98 and −1.32), O2 −1.95 (principal values −2.68, −1.68 and −1.50), O3 −1.98 (principal values −2.85, −1.67 and −1.42).", "Static permittivity, with the ions free and the cell held: 8.51 along b, and from 10.0 to 38.3 in the plane of a and c, with a mean of 18.9. Of the 15.7 that the ions add to the mean, 10.1 comes from the vibration at 47 cm⁻¹ (kinetic energy 80% Ca and 14% Sn). The polar vibrations' mean frequency, weighted by what each adds and taken over inverse squares, is 58 cm⁻¹.", "Optical vibrations at Γ, without the longitudinal shift, run from 19 to 964 cm⁻¹, and number 45. The lowest one's kinetic energy is 81% Ca and 18% O, and the highest one's 68% O and 32% Si. With the field that a long polar wave brings, the highest frequency in any direction is 1009 cm⁻¹, and that vibration's kinetic energy is 57% O and 42% Si.", "The lowest frequency is too near zero to tell whether the crystal would distort, since for such a vibration a real one under 20 cm⁻¹ can't be told from an imaginary one."], "on_the_method": {"caveats": ["The lowest frequency is too near zero to tell whether the crystal would distort, since for such a vibration a real one under 20 cm⁻¹ can't be told from an imaginary one."]}}, "run_times": {"this_calculation": ["Our DFT code, r²SCAN+D4 finite-difference Γ-point phonons with their ground state (16 atoms, 48 k-points): 77 s on 16 vCPUs (Intel Xeon).", "Our DFT code, r²SCAN DFPT permittivity and Born charges with their ground state (16 atoms, 48 k-points, further k-points of its own for the field's response): 18 s on 16 vCPUs (AMD EPYC).", "Together these used 25 vCPU-minutes."]}}